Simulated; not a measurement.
{"formula": "Ti11Co4In9", "space_group": "Cmmm", "property": "magnetic ground state among collinear orders", "method": {"name": "r²SCAN", "program": "dft", "known_error": "On metals of V to Ni other than oxides and halides in our tests, it told rightly whether a magnet has a net moment or is an antiferromagnet in 82 of 96, made strong magnets' net moments 14% too large on average, and gave moments to 13 of 22 that have no magnetic order. Its competing phases and elements may have used any of our builds. Put on one zero, their energies agreed within 0.13 meV per atom in nine of ten, but about one magnetic run in fifty ended in another state."}, "notes": ["The moments are spins alone, and a site's is that within a sphere whose radius is about 0.4 of its atom's shortest bond.", "A label such as Ti5 counts that element's sites, in the structure's order.", "r²SCAN puts the magnetic metals Cr, Fe and Co too low in energy beside many of their compounds, so one that has been made can seem unstable, most of all where that element is among its competing phases.", "Plain r²SCAN's moments in the antiferromagnetic metals that we tested were about right where the measured ones are large, but 1 to 2 μB too high where those are about 2 μB or less. Plain r²SCAN also gives moments, small or large, to many metals that have no magnetic order."], "caution": "Some of these results are doubtful; see the notes after them.", "values": {"magnetic_order": "antiferromagnetic", "kind_of_order_is_decided_in_this_method": true, "net_moment_μB_per_formula_unit": 0.0, "site_moments_μB": {"Ti5": [0.14, -0.14], "Co": [1.21, -1.21]}, "list_of_orders": [{"order": "spins opposed in all of the Co–Co pairs at 4.00 Å, all at 4.03 Å and none at 6.41 Å", "energy_meV_per_magnetic_atom": -39}, {"order": "the ground state's order (spins opposed in all of the Co–Co pairs at 4.00 Å, all at 4.03 Å and all at 6.41 Å)", "energy_meV_per_magnetic_atom": -38}, {"order": "spins opposed in none of the Co–Co pairs at 4.00 Å, all at 4.03 Å and none at 6.41 Å (0.6 μB on Ti)", "energy_meV_per_magnetic_atom": -29}, {"order": "spins opposed in half of the Co–Co pairs at 4.00 Å, half at 4.03 Å and half at 6.41 Å (0.5 μB on Ti)", "energy_meV_per_magnetic_atom": -24}, {"order": "parallel spins (1.0 μB on Co)", "energy_meV_per_magnetic_atom": 0}]}, "structure": {"cell": {"a": 13.632, "b": 19.75, "c": 3.067}, "sites": [["Ti", "2a", 0, 0, 0], ["Ti", "4g", 0.3179, 0, 0], ["Ti", "4i", 0, 0.1464, 0], ["Ti", "4i", 0, 0.3739, 0], ["Ti", "8p", 0.2492, 0.3267, 0], ["Co", "8q", 0.1462, 0.3983, 0.5], ["In", "2c", 0.5, 0, 0.5], ["In", "8q", 0.1056, 0.2551, 0.5], ["In", "8q", 0.1508, 0.0733, 0.5]], "relaxed_in": "r²SCAN", "starting_structure": "a calculated one from the Alexandria database"}, "ground_state": {"method": "r²SCAN", "program": "dft", "energy_above_hull_meV_per_atom": 26}, "notes_on_the_results": {"notes": ["By their coarse meshes of k-points, the list's energies can be several meV off.", "Spins are parallel out to 3.07 Å, and opposed in all of the Co–Co pairs at 3.99 Å and in all at 4.02 Å.", "This is the lowest state found from 19 collinear starts. The list's distances and energies, per Co, are from rougher runs with fewer k-points, on the structure relaxed from parallel spins. With the two compared states relaxed and with the full k-points, this state lies 45 meV per Co below parallel spins. The order that is lowest in the list has no final run to set against this one, so the pattern of the opposed spins is in doubt. The list leaves out further states, from −21 up."]}}